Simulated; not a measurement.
{"formula": "WMoRh4", "space_group": "C2/m", "property": "relaxed structure and formation energy", "method": {"name": "r²SCAN", "program": "dft", "known_error": "On alloys and other crystals with few anions or none in our tests, it missed measured formation enthalpies by 0.05 eV per atom and volumes by 1.5% on average. Its competing phases and elements may have used any of our builds. Put on one zero, their energies agreed within 0.13 meV per atom in nine of ten, but about one magnetic run in fifty ended in another state."}, "notes": ["A learned potential took the relaxation's first steps, and DFT finished it. No distortion of lower symmetry was looked for, except any that an order of spins or orbitals brings, so the crystal may be unstable against one.", "The values with spin–orbit coupling rest on a further run, with no atom moved. All the others leave it out.", "The hull is built from a list of measured and predicted phases of these elements, in the same method. Most of those were relaxed by a learned potential and then loosely by DFT, which in a few left the potential's cell as it was.", "In our tests the cohesive energies of 22 transition metals missed by 0.4 eV per atom on average, and a compound carries its elements' errors in proportion.", "The states at the Fermi level are averaged over about 0.1 eV.", "A label such as Rh1 counts that element's sites, in the structure's order.", "The formation energy is relative to bcc W, bcc Mo and fcc Rh.", "Our list of phases has no other structure of this formula, so none was compared."], "values": {"formation_energy_eV_per_atom": -0.179, "energy_above_hull_meV_per_atom": 81, "cohesive_energy_eV_per_atom": 6.07, "band_gap_eV": 0.0, "states_at_fermi_level_per_eV_per_atom": 1.01, "unenhanced_sommerfeld_coefficient_mJ_per_K2_per_mol_of_atoms": 2.38, "density_g_per_cm3": 13.39, "volume_Å3_per_atom": 14.29, "magnetic_order": "none", "formation_energy_with_spin_orbit_eV_per_atom": -0.174, "band_gap_with_spin_orbit_eV": 0.0, "states_at_fermi_level_with_spin_orbit_per_eV_per_atom": 1.01, "dimensions_of_bonding": 3, "is_polar": false, "nearest_neighbours_Å": {"Mo–Rh": 2.71, "W–Rh": 2.71}, "neighbours": {"W": "10 Rh (8 at 2.71 and 2 at 2.76 Å) and 2 Mo at 2.72 Å [cuboctahedron]", "Mo": "10 Rh (8 at 2.71 and 2 at 2.77 Å) and 2 W at 2.72 Å [cuboctahedron]", "Rh1": "3 W (2 at 2.71 and 1 at 2.76 Å), 2 Mo at 2.71 Å and 7 Rh (2 at 2.72 and 5 at 2.73 Å) [cuboctahedron]", "Rh2": "2 W at 2.71 Å, 3 Mo (2 at 2.71 and 1 at 2.77 Å) and 7 Rh (2 at 2.72 and 5 at 2.73 Å) [cuboctahedron]"}, "shortest_distances_of_other_pairs_Å": {"W–W": 3.81, "Mo–Mo": 3.81}, "lowest_mixture_of_other_formulas": [{"formula": "MoRh2", "space_group": "Pnma", "share_of_atoms": 0.5, "formation_energy_eV_per_atom": -0.256, "structure_is_from": "Alexandria"}, {"formula": "WRh2", "space_group": "Pnma", "share_of_atoms": 0.5, "formation_energy_eV_per_atom": -0.264, "structure_is_from": "Alexandria"}], "energy_above_that_mixture_meV_per_atom": 81}, "structure": {"cell": {"a": 8.699, "b": 3.812, "c": 5.446, "beta": 108.24}, "sites": [["W", "2a", 0, 0, 0], ["Mo", "2c", 0, 0, 0.5], ["Rh", "4i", 0.3344, 0, 0.167], ["Rh", "4i", 0.3352, 0, 0.6678]], "relaxed_in": "r²SCAN", "before_relaxation": {"source": "a calculated one from the Alexandria database", "space_group": "C2/m", "cell": {"a": 8.761, "b": 3.854, "c": 5.492, "beta": 108.22}, "sites": [["W", "2a", 0, 0, 0], ["Mo", "2c", 0, 0, 0.5], ["Rh", "4i", 0.3346, 0, 0.167], ["Rh", "4i", 0.3353, 0, 0.6677]]}}, "notes_on_the_results": {"notes": ["No lower state came from starting with parallel or opposed spins."]}, "run_times": {"relaxation_and_ground_state": ["The learned potential PET-MAD, first guess at the structure, which DFT may not use (6 atoms): 14 s on 4 vCPUs (AMD EPYC).", "r²SCAN single point, 19 runs (6 atoms): from 5 s (400 k-points, light settings) to 19 s (972 k-points) on 4 vCPUs, summing to 4.2 min.", "r²SCAN single point, 3 runs (12 atoms, 200 k-points, spin-polarised, light settings): 7 to 14 s each on 16 vCPUs, summing to 33 s.", "r²SCAN relaxation, 2 runs (6 atoms): 6 s (480 k-points, 7 steps) and 12 s (972 k-points, 4 steps) on 16 vCPUs (AMD EPYC).", "r²SCAN single point with band energies (6 atoms, 525 k-points, bands at 614 k-points): 10 s on 16 vCPUs (Intel Xeon).", "r²SCAN single point with density of states (6 atoms, 240 k-points, 1,920-point k-mesh for the density of states): 16 s on 16 vCPUs (Intel Xeon).", "r²SCAN+SOC single point with density of states (6 atoms, 240 k-points, 1,920-point k-mesh for the density of states): 46 s on 16 vCPUs (Intel Xeon).", "Together these used 51 vCPU-minutes."]}}